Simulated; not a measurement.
{"formula": "CsPbPuCl6", "space_group": "P1", "property": "band gap", "method": {"name": "HSE06, without phonons or spin–orbit coupling", "program": "dft", "known_error": "We have no test on such magnets, and in our tests on four magnetic dioxides of actinides HSE06 missed the measured gap by 0.3 eV on average."}, "notes": ["The least direct gap is taken within one spin.", "Spin–orbit coupling, which is left out, splits a partly filled f shell, and may change this gap markedly.", "Coordinates of k are in the reciprocal axes of the conventional cell.", "The remaining notes are on the crystal's structure and ground state.", "The crystal's structure is within 0.1 Å of space group P3.", "A partly filled 5f shell has several states in r²SCAN, and a calculation can end in one that is up to 0.1 eV per atom above the lowest, with another gap and another ranking of the magnetic orders. An order of the 5f electrons can distort a crystal far more here than it really does: in our tests it strained a cubic one by 3.5%.", "r²SCAN puts the filled 5f levels of plutonium too high and the empty ones too low, so the real gap may be much wider than r²SCAN's, as it was by 1.5 to 2 eV in our tests of three dioxides.", "r²SCAN+rVV10 can choose the wrong magnetic order, or give one to a crystal that really has none."], "caution": "The crystal's structure or ground state is in some doubt; see the notes after the results.", "values": {"band_gap_eV": 3.61, "gap_type": "indirect", "valence_top_at": "Γ", "conduction_bottom_at": "zone-boundary point k = (0, 0.5, 0)", "least_direct_gap_eV": 3.66, "least_direct_gap_at": "zone-boundary point k = (0.5, 0, −0.5)", "band_gap_with_spin_orbit_eV": null}, "structure": {"cell": {"a": 5.816, "b": 7.412, "c": 7.438, "alpha": 119.87, "beta": 90.15, "gamma": 90.09}, "sites": [["Cs", "1a", 0, 0, 0], ["Pb", "1a", 0.6314, 0.6666, 0.3317], ["Pu", "1a", 0.6935, 0.3342, 0.6668], ["Cl", "1a", 0.4774, 0.2673, 0.9498], ["Cl", "1a", 0.4789, 0.6849, 0.7338], ["Cl", "1a", 0.4801, 0.0443, 0.313], ["Cl", "1a", 0.9604, 0.9869, 0.5433], ["Cl", "1a", 0.9609, 0.4554, 0.4431], ["Cl", "1a", 0.9624, 0.5564, 0.0169]], "relaxed_in": "r²SCAN+rVV10", "starting_structure": "a calculated one from the Alexandria database"}, "ground_state": {"method": "r²SCAN+rVV10", "program": "dft", "energy_above_hull_meV_per_atom": 43, "band_gap_eV": 1.1, "band_gap_with_spin_orbit_eV": 0.87, "magnetic_order": "ferromagnetic", "kind_of_order_is_decided_in_this_method": false}, "notes_on_the_results": {"notes": ["Both edges belong to the majority spin.", "HSE06 with spin–orbit coupling isn't set up here for magnets. The change that the coupling makes in r²SCAN+rVV10 would leave a gap of 3.39 eV, but what it does to this partly filled shell there needn't hold in HSE06.", "The remaining notes are on the crystal's structure and ground state.", "The crystal's relaxation began in space group C2 with 9 atoms in the primitive cell, and didn't keep that symmetry.", "The ground state's moments on plutonium are the spins alone, without the orbital moments that spin–orbit coupling brings. The real moments on plutonium, and their order, may be quite different, or they may vanish.", "The magnetic order is undecided, since the lowest states are too close to rank with confidence."]}, "run_times": {"this_property": ["HSE06 single point with band energies, 2 runs (9 atoms, 36 k-points, bands at 6 k-points, spin-polarised): 6.9 to 7.5 min each on 16 vCPUs (AMD EPYC).", "PBEsol+U single point, 2 runs (9 atoms, 12 k-points, spin-polarised): 22 to 73 s each on 4 vCPUs (Intel Xeon).", "PBEsol+U search for the lowest filling of the orbitals (9 atoms, 12 k-points, spin-polarised, light settings): 69 s on 4 vCPUs (Intel Xeon).", "Together these used 4.0 vCPU-hours."]}}